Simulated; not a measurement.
{"formula": "Sr2PaO4", "space_group": "Pbam", "property": "altermagnetism and spin splitting", "method": {"name": "r²SCAN", "program": "dft", "known_error": "Its classing of a given order agreed with a second analysis for all 137 antiferromagnets in our tests, so it is as sure as the calculated order and structure."}, "notes": ["The values leave out spin–orbit coupling.", "The remaining notes are on the crystal's structure and ground state.", "Few compounds of Pa have been made, so a missing competing phase is likelier than usual.", "A partly filled 5f shell has several states in r²SCAN, and a calculation can end in one that is up to 0.1 eV per atom above the lowest, with another gap and another ranking of the magnetic orders.", "The moments on protactinium are the spins alone, without the orbital moment, which opposes the spin and is usually as large or larger. The real moments on protactinium, and their order, may be quite different, or they may vanish.", "r²SCAN puts the filled 5f levels of protactinium too high and the empty ones too low, so the real gap may be much wider than r²SCAN's, as it was by 1.5 to 2 eV in our tests of three dioxides.", "The ground state's two gaps alone don't show whether spin–orbit coupling has inverted the bands.", "r²SCAN can choose the wrong magnetic order, or give one to a crystal that really has none."], "values": {"is_altermagnet": false, "largest_spin_moment_within_a_sphere_μB": 0.65, "best_other_order_less_best_altermagnet_meV_per_magnetic_atom": -6.3}, "structure": {"cell": {"a": 6.142, "b": 10.38, "c": 3.637}, "sites": [["Sr", "4g", 0.0619, 0.3205, 0], ["Pa", "2b", 0, 0, 0.5], ["O", "4g", 0.2206, 0.0478, 0], ["O", "4h", 0.145, 0.8059, 0.5]], "relaxed_in": "r²SCAN", "starting_structure": "a calculated one from the Alexandria database"}, "ground_state": {"method": "r²SCAN", "program": "dft", "energy_above_hull_meV_per_atom": 0, "magnetic_order": "antiferromagnetic"}, "notes_on_the_results": {"notes": ["In the calculated order, spins are opposed in all of the Pa–Pa pairs at 3.64 Å. The real crystal's pattern can be another.", "It isn't an altermagnet, since a translation takes one spin's atoms to the other's, which makes the two spins' bands the same at every k-point. Of the orders that were searched, the best altermagnet lies 6.3 meV per Pa higher. That compares the best order of each sort on the structure and k-points of the search's rougher runs, and so leaves out what each gains by relaxing."]}}